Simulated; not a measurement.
{"formula": "PtZnGa2", "space_group": "Cmcm", "property": "Bader charges", "method": {"name": "r²SCAN, with Bader's analysis of the density", "program": "our DFT code", "known_error": "In our tests on over 100 crystals, our DFT code's and VASP's mean charges of an element differed by 0.01 e in the median, and by about 0.3 e at most, in perchlorates, where our DFT code's match a calculation with all the electrons."}, "notes": ["A Bader charge is not an oxidation state: in a salt it's usually smaller, and in an alloy it also counts how the atoms share the space.", "Our own script averages the atoms' charges, and gives any maximum of the density on a bond between two like atoms of a non-metal or metalloid to those atoms.", "Electrons between the atoms, as in an electride, count as an atom's unless the density has a maximum there.", "The values leave out spin–orbit coupling."], "values": {"mean_charges_e": {"Pt": -1.32, "Zn": 0.5, "Ga": 0.41}, "mean_basin_volumes_Å3": {"Pt": 21.6, "Zn": 13.6, "Ga": 14.7}}, "structure": {"cell": {"a": 3.548, "b": 9.024, "c": 8.071}, "sites": [["Pt", "4c", 0, 0.2273, 0.25], ["Zn", "4c", 0, 0.9439, 0.25], ["Ga", "8f", 0, 0.3624, 0.5402]], "relaxed_in": "r²SCAN", "starting_structure": "a calculated one from the Alexandria database"}, "ground_state": {"method": "r²SCAN", "program": "our DFT code", "energy_above_hull_meV_per_atom": 34, "magnetic_order": "none"}, "run_times": {"this_property": ["Our DFT code, r²SCAN single point with Bader charges (8 atoms, 648 k-points): 58 s on 4 vCPUs (Intel Xeon)."]}}